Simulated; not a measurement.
{"series": "N on the O site in a stack of SiO₂ on strained Si₀.₇₅Ge₀.₂₅(001), by its depth at interface 2, strained Si₀.₇₅Ge₀.₂₅(001) under SiO₂", "what_changes": "its depth, and with it the local bonds and strain, and the potential of any built-in field, which in a glass is an accident of this small cell", "about": "These values are gathered from the members' own records, and the series may have further members that aren't given here. A pair of members is compared in the methods that have both. The methods disagree on it if two put it in opposite orders, each by more than any stated margin, and it's otherwise too close to tell if one is within that margin. Signs are counted likewise. A percentage is null where the mean size is within the margin. Agreement between methods doesn't show that they're right.", "quantities": [{"quantity": "the level 0/−1, in eV over the valence edge of Si₀.₇₅Ge₀.₂₅", "methods_and_checks": ["Plane-wave PAW DFT, with waves that fade out about a cutoff of 510 eV and end at 561, the one k-point (¼, ¼, ¼) and 0.01 eV of Gaussian smearing. The meta-GGA r²SCAN and the screened hybrid HSE06 each relaxed all the atoms, at a fixed lattice. Each cell is a periodic stack of 200 to 350 atoms or so, and a charge's images are corrected for in a model of layered dielectrics. Each charge has the lowest form that a search found near that site with the charge kept at the defect. Where a level lies outside the stack's gap, one of its charges is only metastable, and may lie several eV over a form that gives its carrier to the bands. A layer's band edges are calculated apart, in the same functional on a k-mesh, and lined up by the potential at its inner atoms. They are the bulk material's, and lack a thin layer's confinement, though a monolayer's are those of the lone sheet. A crystal's have r²SCAN's shift from spin–orbit coupling, which nothing else has, and a glass's lie in the tails of its bands. Against 10 measured levels of dangling bonds at Si and SiC under SiO₂, HSE06 was 0.58 eV off on average (28% of the gap). That failed our check, as it did no better between like cases than predicting no change. On Si its +1/0 levels were on average 0.31 eV too low (28%), and its 0/−1 levels 0.13 eV too high (12%). On SiC those of a C adatom over a second-layer C, which may not be the measured centre, were 2.01 eV too high (62%). Against 46 measured levels of main-group defects in bulk crystals, placed in the middle of such stacks' channels, HSE06 gave a value for 43, and was 0.13 eV off on average (7% of the gap). That missed our marks, but beat predicting no change between like cases. Against 24 measured levels of transition metals placed likewise, HSE06 was 0.18 eV off on average (13% of the gap). That passed our check. Against 9 measured levels in insulators, which are less surely assigned, HSE06 gave a value for 7, and was 0.54 eV off on average (8% of the insulator's calculated gap), mostly too low. That missed our marks, but beat predicting no change between like cases. Against 36 measured valence offsets at insulators, HSE06 was 0.73 eV off on average (36% of their size), mostly too low. That missed our marks, but beat predicting no change between like cases. HSE06's isotropic hyperfine couplings were a median of 22% from 9 measured ones. That missed our marks, but beat predicting no change between like cases. On SiO₂ on strained Si₀.₇₅Ge₀.₂₅(001): The disorder of so small a cell leaves a built-in field of about 0.5 V/nm in the film, in HSE06, which shifts its levels with depth. The alloy's order has two planes of pure Si and two of half Ge in turn, which a trend with depth will follow. The three planes beside interface 2 have no Ge."], "members": [{"member": "5.5 Å into the amorphous SiO₂ from interface 2, strained Si₀.₇₅Ge₀.₂₅(001) under SiO₂ (at O182, which was bonded to two Si)", "HSE06": -0.36, "HISS": -0.08, "TASK": -0.76}, {"member": "0.7 Å into the amorphous SiO₂ from interface 2, strained Si₀.₇₅Ge₀.₂₅(001) under SiO₂ (at O160, which was bonded to two Si)", "note": "In HSE06's charge 0 the unpaired carrier is diffuse, with 45% of its spin near the defect and at most 11% on any atom, and the level 0/−1 lies near or past a band edge. So that may be a shallow state which this small cell confines, and whose depth it can't give.", "HSE06": 0.02, "HISS": 0.05, "TASK": -0.05}, {"member": "0.2 Å into the Si₀.₇₅Ge₀.₂₅ from interface 2, strained Si₀.₇₅Ge₀.₂₅(001) under SiO₂ (at O205, which was bonded to two Si)", "note": "In a cell of twice the area, charge +1 didn't stay at the defect or gave no result, so it may be bound only by the small cell. "}]}, {"quantity": "the formation energy of charge 0, in eV, with atoms exchanged with their elements", "methods_and_checks": ["Plane-wave PAW DFT, with waves that fade out about a cutoff of 510 eV and end at 561, the one k-point (¼, ¼, ¼) and 0.01 eV of Gaussian smearing. The meta-GGA r²SCAN and the screened hybrid HSE06 each relaxed all the atoms, at a fixed lattice. Each cell is a periodic stack of 200 to 350 atoms or so, and a charge's images are corrected for in a model of layered dielectrics. Each charge has the lowest form that a search found near that site with the charge kept at the defect. Where a level lies outside the stack's gap, one of its charges is only metastable, and may lie several eV over a form that gives its carrier to the bands. A layer's band edges are calculated apart, in the same functional on a k-mesh, and lined up by the potential at its inner atoms. They are the bulk material's, and lack a thin layer's confinement, though a monolayer's are those of the lone sheet. A crystal's have r²SCAN's shift from spin–orbit coupling, which nothing else has, and a glass's lie in the tails of its bands. Against 10 measured levels of dangling bonds at Si and SiC under SiO₂, HSE06 was 0.58 eV off on average (28% of the gap). That failed our check, as it did no better between like cases than predicting no change. On Si its +1/0 levels were on average 0.31 eV too low (28%), and its 0/−1 levels 0.13 eV too high (12%). On SiC those of a C adatom over a second-layer C, which may not be the measured centre, were 2.01 eV too high (62%). Against 46 measured levels of main-group defects in bulk crystals, placed in the middle of such stacks' channels, HSE06 gave a value for 43, and was 0.13 eV off on average (7% of the gap). That missed our marks, but beat predicting no change between like cases. Against 24 measured levels of transition metals placed likewise, HSE06 was 0.18 eV off on average (13% of the gap). That passed our check. Against 9 measured levels in insulators, which are less surely assigned, HSE06 gave a value for 7, and was 0.54 eV off on average (8% of the insulator's calculated gap), mostly too low. That missed our marks, but beat predicting no change between like cases. Against 36 measured valence offsets at insulators, HSE06 was 0.73 eV off on average (36% of their size), mostly too low. That missed our marks, but beat predicting no change between like cases. HSE06's isotropic hyperfine couplings were a median of 22% from 9 measured ones. That missed our marks, but beat predicting no change between like cases. On SiO₂ on strained Si₀.₇₅Ge₀.₂₅(001): The disorder of so small a cell leaves a built-in field of about 0.5 V/nm in the film, in HSE06, which shifts its levels with depth. The alloy's order has two planes of pure Si and two of half Ge in turn, which a trend with depth will follow. The three planes beside interface 2 have no Ge."], "members": [{"member": "5.5 Å into the amorphous SiO₂ from interface 2, strained Si₀.₇₅Ge₀.₂₅(001) under SiO₂ (at O182, which was bonded to two Si)", "HSE06": 5.37, "HISS": 5.48}, {"member": "0.7 Å into the amorphous SiO₂ from interface 2, strained Si₀.₇₅Ge₀.₂₅(001) under SiO₂ (at O160, which was bonded to two Si)", "note": "In HSE06's charge 0 the unpaired carrier is diffuse, with 45% of its spin near the defect and at most 11% on any atom, and the level 0/−1 lies near or past a band edge. So that may be a shallow state which this small cell confines, and whose depth it can't give.", "HSE06": 4.38, "HISS": 4.71}, {"member": "0.2 Å into the Si₀.₇₅Ge₀.₂₅ from interface 2, strained Si₀.₇₅Ge₀.₂₅(001) under SiO₂ (at O205, which was bonded to two Si)", "note": "In a cell of twice the area, charge +1 didn't stay at the defect or gave no result, so it may be bound only by the small cell. ", "HSE06": 4.06, "HISS": 4.37, "r²SCAN": 3.81}], "agreement": {"margin": 0.05, "all methods": {"on_each_member's_sign": {"agree": 3, "disagree": 0}, "on_each_pair's_order": {"agree": 3, "disagree": 0}}, "HISS against HSE06": {"on_each_member's_sign": {"agree": 3, "disagree": 0}, "on_each_pair's_order": {"agree": 3, "disagree": 0}, "mean_difference": 0.25, "mean_absolute_difference_as_percent_of_the_mean_size": 5.4, "mean_absolute_difference_in_changes_between_members_as_percent_of_their_mean_size": 16.8}}}, {"quantity": "the formation energy of charge −1, in eV, with atoms exchanged with their elements and the Fermi level at the valence edge of Si₀.₇₅Ge₀.₂₅", "methods_and_checks": ["Plane-wave PAW DFT, with waves that fade out about a cutoff of 510 eV and end at 561, the one k-point (¼, ¼, ¼) and 0.01 eV of Gaussian smearing. The meta-GGA r²SCAN and the screened hybrid HSE06 each relaxed all the atoms, at a fixed lattice. Each cell is a periodic stack of 200 to 350 atoms or so, and a charge's images are corrected for in a model of layered dielectrics. Each charge has the lowest form that a search found near that site with the charge kept at the defect. Where a level lies outside the stack's gap, one of its charges is only metastable, and may lie several eV over a form that gives its carrier to the bands. A layer's band edges are calculated apart, in the same functional on a k-mesh, and lined up by the potential at its inner atoms. They are the bulk material's, and lack a thin layer's confinement, though a monolayer's are those of the lone sheet. A crystal's have r²SCAN's shift from spin–orbit coupling, which nothing else has, and a glass's lie in the tails of its bands. Against 10 measured levels of dangling bonds at Si and SiC under SiO₂, HSE06 was 0.58 eV off on average (28% of the gap). That failed our check, as it did no better between like cases than predicting no change. On Si its +1/0 levels were on average 0.31 eV too low (28%), and its 0/−1 levels 0.13 eV too high (12%). On SiC those of a C adatom over a second-layer C, which may not be the measured centre, were 2.01 eV too high (62%). Against 46 measured levels of main-group defects in bulk crystals, placed in the middle of such stacks' channels, HSE06 gave a value for 43, and was 0.13 eV off on average (7% of the gap). That missed our marks, but beat predicting no change between like cases. Against 24 measured levels of transition metals placed likewise, HSE06 was 0.18 eV off on average (13% of the gap). That passed our check. Against 9 measured levels in insulators, which are less surely assigned, HSE06 gave a value for 7, and was 0.54 eV off on average (8% of the insulator's calculated gap), mostly too low. That missed our marks, but beat predicting no change between like cases. Against 36 measured valence offsets at insulators, HSE06 was 0.73 eV off on average (36% of their size), mostly too low. That missed our marks, but beat predicting no change between like cases. HSE06's isotropic hyperfine couplings were a median of 22% from 9 measured ones. That missed our marks, but beat predicting no change between like cases. On SiO₂ on strained Si₀.₇₅Ge₀.₂₅(001): The disorder of so small a cell leaves a built-in field of about 0.5 V/nm in the film, in HSE06, which shifts its levels with depth. The alloy's order has two planes of pure Si and two of half Ge in turn, which a trend with depth will follow. The three planes beside interface 2 have no Ge."], "members": [{"member": "5.5 Å into the amorphous SiO₂ from interface 2, strained Si₀.₇₅Ge₀.₂₅(001) under SiO₂ (at O182, which was bonded to two Si)", "HSE06": 5.0, "HISS": 5.4, "r²SCAN": 4.66}, {"member": "2.0 Å into the amorphous SiO₂ from interface 2, strained Si₀.₇₅Ge₀.₂₅(001) under SiO₂ (at O189, which was bonded to two Si)", "HSE06": 4.66, "HISS": 5.02, "r²SCAN": 4.32}, {"member": "0.7 Å into the amorphous SiO₂ from interface 2, strained Si₀.₇₅Ge₀.₂₅(001) under SiO₂ (at O160, which was bonded to two Si)", "note": "In HSE06's charge 0 the unpaired carrier is diffuse, with 45% of its spin near the defect and at most 11% on any atom, and the level 0/−1 lies near or past a band edge. So that may be a shallow state which this small cell confines, and whose depth it can't give.", "HSE06": 4.4, "HISS": 4.76, "r²SCAN": 4.06}, {"member": "0.2 Å into the Si₀.₇₅Ge₀.₂₅ from interface 2, strained Si₀.₇₅Ge₀.₂₅(001) under SiO₂ (at O205, which was bonded to two Si)", "note": "In a cell of twice the area, charge +1 didn't stay at the defect or gave no result, so it may be bound only by the small cell. ", "HSE06": 4.27, "HISS": 4.64, "r²SCAN": 3.94}], "agreement": {"margin": 0.05, "all methods": {"on_each_member's_sign": {"agree": 4, "disagree": 0}, "on_each_pair's_order": {"agree": 6, "disagree": 0}}, "HISS against HSE06": {"on_each_member's_sign": {"agree": 4, "disagree": 0}, "on_each_pair's_order": {"agree": 6, "disagree": 0}, "mean_difference": 0.372, "mean_absolute_difference_as_percent_of_the_mean_size": 8.1, "mean_absolute_difference_in_changes_between_members_as_percent_of_their_mean_size": 5.3}, "r²SCAN against HSE06": {"on_each_member's_sign": {"agree": 4, "disagree": 0}, "on_each_pair's_order": {"agree": 6, "disagree": 0}, "mean_difference": -0.338, "mean_absolute_difference_as_percent_of_the_mean_size": 7.4, "mean_absolute_difference_in_changes_between_members_as_percent_of_their_mean_size": 1.2}}}, {"quantity": "the level +1/0, in eV over the valence edge of Si₀.₇₅Ge₀.₂₅", "methods_and_checks": ["Plane-wave PAW DFT, with waves that fade out about a cutoff of 510 eV and end at 561, the one k-point (¼, ¼, ¼) and 0.01 eV of Gaussian smearing. The meta-GGA r²SCAN and the screened hybrid HSE06 each relaxed all the atoms, at a fixed lattice. Each cell is a periodic stack of 200 to 350 atoms or so, and a charge's images are corrected for in a model of layered dielectrics. Each charge has the lowest form that a search found near that site with the charge kept at the defect. Where a level lies outside the stack's gap, one of its charges is only metastable, and may lie several eV over a form that gives its carrier to the bands. A layer's band edges are calculated apart, in the same functional on a k-mesh, and lined up by the potential at its inner atoms. They are the bulk material's, and lack a thin layer's confinement, though a monolayer's are those of the lone sheet. A crystal's have r²SCAN's shift from spin–orbit coupling, which nothing else has, and a glass's lie in the tails of its bands. Against 10 measured levels of dangling bonds at Si and SiC under SiO₂, HSE06 was 0.58 eV off on average (28% of the gap). That failed our check, as it did no better between like cases than predicting no change. On Si its +1/0 levels were on average 0.31 eV too low (28%), and its 0/−1 levels 0.13 eV too high (12%). On SiC those of a C adatom over a second-layer C, which may not be the measured centre, were 2.01 eV too high (62%). Against 46 measured levels of main-group defects in bulk crystals, placed in the middle of such stacks' channels, HSE06 gave a value for 43, and was 0.13 eV off on average (7% of the gap). That missed our marks, but beat predicting no change between like cases. Against 24 measured levels of transition metals placed likewise, HSE06 was 0.18 eV off on average (13% of the gap). That passed our check. Against 9 measured levels in insulators, which are less surely assigned, HSE06 gave a value for 7, and was 0.54 eV off on average (8% of the insulator's calculated gap), mostly too low. That missed our marks, but beat predicting no change between like cases. Against 36 measured valence offsets at insulators, HSE06 was 0.73 eV off on average (36% of their size), mostly too low. That missed our marks, but beat predicting no change between like cases. HSE06's isotropic hyperfine couplings were a median of 22% from 9 measured ones. That missed our marks, but beat predicting no change between like cases. On SiO₂ on strained Si₀.₇₅Ge₀.₂₅(001): The disorder of so small a cell leaves a built-in field of about 0.5 V/nm in the film, in HSE06, which shifts its levels with depth. The alloy's order has two planes of pure Si and two of half Ge in turn, which a trend with depth will follow. The three planes beside interface 2 have no Ge."], "members": [{"member": "0.7 Å into the amorphous SiO₂ from interface 2, strained Si₀.₇₅Ge₀.₂₅(001) under SiO₂ (at O160, which was bonded to two Si)", "note": "In HSE06's charge 0 the unpaired carrier is diffuse, with 45% of its spin near the defect and at most 11% on any atom, and the level 0/−1 lies near or past a band edge. So that may be a shallow state which this small cell confines, and whose depth it can't give.", "HSE06": -0.79, "HISS": -0.67, "TASK": -1.43}, {"member": "0.2 Å into the Si₀.₇₅Ge₀.₂₅ from interface 2, strained Si₀.₇₅Ge₀.₂₅(001) under SiO₂ (at O205, which was bonded to two Si)", "note": "In a cell of twice the area, charge +1 didn't stay at the defect or gave no result, so it may be bound only by the small cell. ", "HSE06": -0.24}]}, {"quantity": "the formation energy of charge +1, in eV, with atoms exchanged with their elements and the Fermi level at the valence edge of Si₀.₇₅Ge₀.₂₅", "methods_and_checks": ["Plane-wave PAW DFT, with waves that fade out about a cutoff of 510 eV and end at 561, the one k-point (¼, ¼, ¼) and 0.01 eV of Gaussian smearing. The meta-GGA r²SCAN and the screened hybrid HSE06 each relaxed all the atoms, at a fixed lattice. Each cell is a periodic stack of 200 to 350 atoms or so, and a charge's images are corrected for in a model of layered dielectrics. Each charge has the lowest form that a search found near that site with the charge kept at the defect. Where a level lies outside the stack's gap, one of its charges is only metastable, and may lie several eV over a form that gives its carrier to the bands. A layer's band edges are calculated apart, in the same functional on a k-mesh, and lined up by the potential at its inner atoms. They are the bulk material's, and lack a thin layer's confinement, though a monolayer's are those of the lone sheet. A crystal's have r²SCAN's shift from spin–orbit coupling, which nothing else has, and a glass's lie in the tails of its bands. Against 10 measured levels of dangling bonds at Si and SiC under SiO₂, HSE06 was 0.58 eV off on average (28% of the gap). That failed our check, as it did no better between like cases than predicting no change. On Si its +1/0 levels were on average 0.31 eV too low (28%), and its 0/−1 levels 0.13 eV too high (12%). On SiC those of a C adatom over a second-layer C, which may not be the measured centre, were 2.01 eV too high (62%). Against 46 measured levels of main-group defects in bulk crystals, placed in the middle of such stacks' channels, HSE06 gave a value for 43, and was 0.13 eV off on average (7% of the gap). That missed our marks, but beat predicting no change between like cases. Against 24 measured levels of transition metals placed likewise, HSE06 was 0.18 eV off on average (13% of the gap). That passed our check. Against 9 measured levels in insulators, which are less surely assigned, HSE06 gave a value for 7, and was 0.54 eV off on average (8% of the insulator's calculated gap), mostly too low. That missed our marks, but beat predicting no change between like cases. Against 36 measured valence offsets at insulators, HSE06 was 0.73 eV off on average (36% of their size), mostly too low. That missed our marks, but beat predicting no change between like cases. HSE06's isotropic hyperfine couplings were a median of 22% from 9 measured ones. That missed our marks, but beat predicting no change between like cases. On SiO₂ on strained Si₀.₇₅Ge₀.₂₅(001): The disorder of so small a cell leaves a built-in field of about 0.5 V/nm in the film, in HSE06, which shifts its levels with depth. The alloy's order has two planes of pure Si and two of half Ge in turn, which a trend with depth will follow. The three planes beside interface 2 have no Ge."], "members": [{"member": "0.7 Å into the amorphous SiO₂ from interface 2, strained Si₀.₇₅Ge₀.₂₅(001) under SiO₂ (at O160, which was bonded to two Si)", "note": "In HSE06's charge 0 the unpaired carrier is diffuse, with 45% of its spin near the defect and at most 11% on any atom, and the level 0/−1 lies near or past a band edge. So that may be a shallow state which this small cell confines, and whose depth it can't give.", "HSE06": 5.17, "HISS": 5.38, "r²SCAN": 5.27}, {"member": "0.2 Å into the Si₀.₇₅Ge₀.₂₅ from interface 2, strained Si₀.₇₅Ge₀.₂₅(001) under SiO₂ (at O205, which was bonded to two Si)", "note": "In a cell of twice the area, charge +1 didn't stay at the defect or gave no result, so it may be bound only by the small cell. ", "HSE06": 4.31}]}]}